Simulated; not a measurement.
{"formula": "CuPO4", "space_group": "C2/c", "property": "band gap", "method": {"name": "HSE06, without phonons or spin–orbit coupling, but for the values that name the coupling", "program": "dft", "known_error": "In our one test on a compound with trivalent Cu, Ag or Au, the mixed-valent AgO, HSE06's gap was a few tenths of an eV narrower than the measured one, though it often overstates other metals' gaps between d levels."}, "notes": ["If this gap lies between the filled and the empty d levels of Cu, HSE06 may overstate it, since in pyrite it sets such levels over 1 eV farther apart than GW does (Zhang and Jiang, 2021, Front. Chem. 9, 747972).", "Coordinates of k are in the reciprocal axes of the conventional cell."], "values": {"band_gap_eV": 2.24, "gap_type": "direct", "valence_top_at": "zone-boundary point k = (1, 0, 0)", "conduction_bottom_at": "zone-boundary point k = (1, 0, 0)", "least_direct_gap_eV": 2.24, "band_gap_with_spin_orbit_eV": 2.24}, "structure": {"cell": {"a": 7.458, "b": 5.687, "c": 7.092, "beta": 98.12}, "sites": [["Cu", "4c", 0.25, 0.25, 0], ["P", "4e", 0, 0.0793, 0.25], ["O", "8f", 0.0271, 0.2327, 0.0764], ["O", "8f", 0.1772, 0.0626, 0.7942]], "relaxed_in": "r²SCAN", "starting_structure": "a calculated one from the Alexandria database"}, "ground_state": {"method": "r²SCAN", "program": "dft", "energy_above_hull_meV_per_atom": 73, "band_gap_eV": 0.95, "magnetic_order": "none"}, "notes_on_the_results": {"notes": ["Spin–orbit coupling doesn't change the gap in r²SCAN on this structure, and so is taken not to change HSE06's.", "In hindsight, the test on AgO probably shows no error of HSE06's."]}, "run_times": {"this_property": ["HSE06 single point with band energies (12 atoms, 108 k-points, bands at 4 k-points): 27 s on 16 vCPUs (Intel Xeon).", "r²SCAN+SOC single point with band energies (12 atoms, 100 k-points, with a search for the band edges over many further k-points): 12 s on 16 vCPUs (Intel Xeon).", "Together these used 10 vCPU-minutes.", "Of these, the runs added for a study of the band edges with spin–orbit coupling (methods run: r²SCAN+SOC) used 3.2 vCPU-minutes.", "A calculation may also rest on runs that weren't added for it."]}}